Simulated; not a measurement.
{"material": "amorphous Ge₅₀Pb₅₀ oxide", "nominal_atomic_percent": {"Ge": 20.0, "O": 60.0, "Pb": 20.0}, "how_its_cells_were_made": "The learned potential PET-MAD-S 1.6 cooled 6 melts of about 100 atoms (starting temperature 3500 to 3800 K) at 77 to 84 K/ps, with its pressure corrected to DFT's, to 45% of their starting temperature, and then to 300 K in a few ps. VASP, in r²SCAN+rVV10 without spin, then relaxed each glass's atoms and volume at 0 K. Springs kept the hot anions from pairing. So fast a quench leaves more disorder than a real glass has, and the composition may really crystallise or unmix.", "cell": "Number 4 of 6. One cell's values scatter about the glass's.", "atoms_in_the_cell": {"Ge": 20, "O": 60, "Pb": 20}, "structure": {"method": "A learned potential's quench, last relaxed in r²SCAN+rVV10 by our DFT code.", "cubic_cell_side_angstrom": 11.851, "positions_angstrom": {"Ge": [[10.56, 4.86, 7.25], [2.54, 8.15, 10.71], [1.39, 0.56, 3.77], [2.26, 7.71, 4.72], [3.83, 2.04, 2.84], [2.14, 10.92, 9.76], [6.97, 5.14, 1.98], [6.68, 1.1, 3.6], [7.78, 4.74, 5.84], [7.06, 10.33, 1.81], [3.31, 5.59, 9.33], [10.43, 2.17, 10.13], [8.98, 3.16, 3.15], [5.2, 7.18, 7.38], [11.76, 9.64, 3.92], [9.7, 9.84, 6.45], [2.75, 7.19, 1.74], [6.45, 10.04, 6.52], [9.84, 6.81, 4.96], [8.31, 0.36, 8.24]], "O": [[5.3, 10.18, 5.26], [2.98, 3.54, 2.91], [10.13, 6.99, 3.31], [1.54, 6.0, 1.83], [8.65, 3.56, 4.85], [7.15, 0.89, 5.22], [3.41, 10.98, 8.56], [4.28, 6.54, 1.16], [2.71, 4.06, 8.86], [0.73, 1.43, 5.08], [8.77, 4.85, 7.36], [10.18, 8.02, 6.19], [5.15, 6.81, 5.69], [1.45, 9.25, 9.83], [8.1, 6.36, 5.19], [2.67, 8.65, 6.11], [10.55, 2.47, 3.2], [5.4, 2.32, 3.58], [4.72, 5.43, 10.36], [6.2, 4.33, 0.65], [3.63, 6.68, 7.98], [8.25, 11.07, 0.76], [1.37, 10.65, 4.06], [9.16, 11.52, 6.86], [10.62, 10.43, 5.04], [7.97, 1.78, 2.6], [6.55, 11.38, 7.65], [3.91, 1.32, 1.25], [10.87, 5.52, 5.63], [2.89, 11.33, 11.31], [10.06, 1.17, 11.58], [7.98, 9.26, 6.16], [10.95, 6.0, 8.52], [2.28, 5.98, 4.84], [2.08, 6.52, 10.27], [10.72, 9.66, 7.94], [8.18, 11.33, 9.76], [0.14, 2.92, 10.11], [8.0, 9.3, 2.85], [7.57, 1.93, 8.09], [6.3, 4.08, 6.38], [0.53, 8.09, 4.49], [3.16, 0.75, 3.86], [0.79, 0.12, 9.57], [5.63, 8.91, 7.72], [11.11, 9.74, 2.34], [2.29, 8.48, 0.59], [7.26, 6.84, 1.65], [11.29, 3.31, 7.22], [8.39, 6.06, 10.28], [0.9, 0.78, 2.09], [6.5, 6.39, 8.23], [10.1, 0.99, 8.84], [9.3, 3.5, 10.21], [4.18, 8.53, 10.35], [6.11, 11.58, 2.66], [3.14, 8.13, 3.21], [5.72, 9.58, 0.95], [6.13, 5.22, 3.53], [8.63, 4.48, 2.09]], "Pb": [[10.45, 5.33, 10.79], [4.41, 4.7, 5.02], [1.89, 1.51, 0.13], [5.81, 1.77, 6.77], [3.72, 10.63, 1.6], [7.07, 4.34, 9.51], [7.74, 1.0, 11.46], [4.01, 4.39, 0.42], [0.95, 4.66, 3.5], [8.45, 7.4, 8.55], [6.22, 7.7, 3.75], [10.62, 10.77, 9.98], [0.38, 7.93, 7.56], [5.31, 10.42, 9.67], [3.25, 10.79, 6.07], [5.99, 7.36, 11.55], [10.42, 1.64, 5.69], [10.36, 0.32, 1.97], [9.53, 8.16, 1.59], [1.34, 2.42, 8.25]]}}, "density": {"method": "The volume that VASP's r²SCAN+rVV10 gave after the learned potential's quench.", "known_error": "It was 4% from the measured density (root mean square) in 45 oxide glasses and dense films.", "g_per_cm3": 6.54}, "thermal_conductivity": {"method": "Calculated by the harmonic theory of Allen and Feldman, in r²SCAN+rVV10 without spin, by our plane-wave PAW DFT code. That relaxed the cell's atoms again at its volume, to 0.003 eV/Å, and found its force constants by perturbation theory, at 500 eV and Γ. They were interpolated to 4×4×4 wavevectors, with the long-ranged forces of the Born charges. A mode's diffusivity sums its couplings to the others by the heat flux, and we gave that sum's delta function a Gaussian's standard deviation of 0.88 meV, which is four spacings of the lower half of the modes. The modes have Bose–Einstein statistics, and the structure is frozen at every temperature. Anharmonicity, the long free paths of sound waves, any electrons' heat and a film's interfaces are left out.", "known_error": "It usually reads low, and it failed its check on films. For about 55 bulk oxide glasses at room temperature, it gave a median 0.8 of the measured value, and 0.65 to 1.1 for eight in ten. About a quarter of those were measured as diffusivities, which we multiplied by our own heat capacities. For 19 oxide and nitride films the median was 0.8 too, but that range was 0.5 to 1.6, and it predicted the changes between one laboratory's films no better than assuming none. In–Zn and In–Ga–Zn oxides read 0.45 to 0.75, and no oxide of Hf or Zr could be checked. Other temperatures are nearly unchecked, and the cold values can be much lower still, as Si₃N₄'s was at 100 K.", "at_300_k_w_per_m_k": 0.376, "along_x_y_and_z_at_300_k_w_per_m_k": [0.381, 0.412, 0.335], "by_temperature_w_per_m_k": {"100 K": 0.232, "150 K": 0.291, "200 K": 0.33, "250 K": 0.357, "300 K": 0.376, "400 K": 0.4, "500 K": 0.414, "600 K": 0.423}}, "dielectric_response": {"method": "Perturbation theory in r²SCAN+rVV10 by our DFT code, on a shifted 2×2×2 mesh, with the ions' part from the harmonic modes at Γ. One soft mode can dominate that part in a cell.", "known_error": "These weren't themselves checked against measurements. In 356 oxide cells both constants were a median 2% above those of a method in VASP, whose static constant erred by about 25% against measured oxides. That one was 1.6 to 1.8 times too high for five of nine films with much La or Zr, and only 0.4 to 0.6 of the four highest measured constants, those of Nb₂O₅, SrTa₂O₆, LaLuO₃ and a bismuth borate.", "electronic_dielectric_constant": 3.91, "static_dielectric_constant": 14.7, "mean_born_charges_e": {"Ge": 3.39, "O": -2.09, "Pb": 2.89}}, "run_times": ["r²SCAN+rVV10 relaxation, perturbation theory with a field and Allen–Feldman sums in our DFT code (100 atoms): 886 s on 16 vCPUs (AMD EPYC)."]}